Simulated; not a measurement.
{"formula": "MnPt15Zn4", "space_group": "P4/mmm", "property": "electric field gradients and quadrupole couplings", "method": {"name": "r²SCAN", "program": "dft", "known_error": "These runs use the DFT code's usual PAW data, as the ground state did."}, "notes": ["The gradients are for atoms at rest. Vzz is the tensor's principal value of largest size. A coupling is the size of eQVzz/h, for the isotope's tabulated quadrupole moment Q (Stone, IAEA, INDC(NDS)-0833, 2021). A site's number counts its element's sites in the structure's order.", "Spin–orbit coupling is left out, which can move the gradients at and beside Pt. In our tests it moved some heavy elements' by next to nothing, and Bi's in Bi₂Se₃ by over half.", "The gradients are those of the magnetic state, whose order, uneven filling of the orbitals or slight distortion can give a site a gradient or an asymmetry that the structure's symmetry forbids. Where it makes a site's atoms differ, the largest is given. An NQR line leaves out the hyperfine field of that order, which would split it.", "The remaining notes are on the crystal's structure and ground state.", "r²SCAN can give a metal moments that are too large, or that the real one lacks, and can choose the wrong order."], "caution": "Some of these results are doubtful; see the notes after them.", "structure": {"cell": {"a": 3.9, "c": 19.466}, "sites": [["Mn", "1a", 0, 0, 0], ["Pt", "1c", 0.5, 0.5, 0], ["Pt", "2e", 0, 0.5, 0.5], ["Pt", "2h", 0.5, 0.5, 0.2001], ["Pt", "2h", 0.5, 0.5, 0.4], ["Pt", "4i", 0, 0.5, 0.1003], ["Pt", "4i", 0, 0.5, 0.3002], ["Zn", "2g", 0, 0, 0.2011], ["Zn", "2g", 0, 0, 0.4002]], "relaxed_in": "r²SCAN", "starting_structure": "a calculated one from the Alexandria database"}, "values": {"sites": {"Mn": {"Vzz_1e21_V_per_m2": -0.39, "asymmetry": 0.0, "isotope": "55Mn", "quadrupole_coupling_size_MHz": 3.13, "highest_NQR_line_MHz": 0.939}, "Pt1": {"Vzz_1e21_V_per_m2": -7.0, "asymmetry": 0.0, "Vzz_axis": "along c"}, "Pt2": {"Vzz_1e21_V_per_m2": -7.69, "asymmetry": 0.06, "Vzz_axis": "at right angles to c"}, "Pt3": {"Vzz_1e21_V_per_m2": -6.93, "asymmetry": 0.0, "Vzz_axis": "along c"}, "Pt4": {"Vzz_1e21_V_per_m2": -7.91, "asymmetry": 0.0, "Vzz_axis": "along c"}, "Pt5": {"Vzz_1e21_V_per_m2": -7.14, "asymmetry": 0.1, "Vzz_axis": "at right angles to c"}, "Pt6": {"Vzz_1e21_V_per_m2": -7.9, "asymmetry": 0.0, "Vzz_axis": "at right angles to c"}, "Zn1": {"Vzz_1e21_V_per_m2": 0.05, "asymmetry": 0.0, "isotope": "67Zn", "quadrupole_coupling_size_MHz": 0.137, "highest_NQR_line_MHz": 0.041}, "Zn2": {"Vzz_1e21_V_per_m2": null}}}, "ground_state": {"method": "r²SCAN", "program": "dft", "energy_above_hull_meV_per_atom": 0, "magnetic_order": "ferromagnetic", "kind_of_order_is_decided_in_this_method": false}, "notes_on_the_results": {"notes": ["In 10²¹ V/m², Vzz comes out as under 0.005 in size at Zn2. That isn't given as a value, since it changes much with the k-points.", "At Pt3, a coarser mesh of k-points changes the gradient by 5%.", "At Pt4, a coarser mesh of k-points changes the gradient by 5%.", "By Löwdin's projections in the DFT code, Pt2's d orbitals hold 9.05 electrons, and dxy + dx²−y² − (dxz + dyz)/2 − dz² is +0.12, with z along the axis of Vzz; Pt4's d orbitals hold 9.05 electrons, and dxy + dx²−y² − (dxz + dyz)/2 − dz² is +0.11, with z along the axis of Vzz; Pt6's d orbitals hold 9.06 electrons, and dxy + dx²−y² − (dxz + dyz)/2 − dz² is +0.12, with z along the axis of Vzz. These counts move charge from anions to cations, so they compare only between sites with like neighbours, and to about 0.03 electron. A positive imbalance makes Vzz more positive, but uneven p orbitals, which aren't counted, often outweigh it.", "The gradient at Pt1, Pt2, Pt3, Pt4, Pt5 and Pt6 is what is left of large parts that cancel.", "At Mn and Zn1, a coarser mesh of k-points may change the gradient by up to a quarter, or by 0.04 × 10²¹ V/m² where it is small.", "We haven't compared a gradient at Pt1, Pt2, Pt3, Pt4, Pt5 and Pt6 with measurement, so the known error doesn't cover it.", "The remaining notes are on the crystal's structure and ground state.", "The magnetic order is undecided, since the lowest states are too close to rank with confidence."]}, "run_times": {"this_property": ["r²SCAN single point with electric field gradients (20 atoms, 676 k-points, spin-polarised): 80 s on 16 vCPUs (Intel Xeon).", "r²SCAN single point with electric field gradients on a coarser k-mesh as a check (20 atoms, 324 k-points, spin-polarised): 50 s on 16 vCPUs (Intel Xeon).", "r²SCAN single point (20 atoms, 784 k-points, spin-polarised): 2.0 min on 16 vCPUs (AMD EPYC).", "Together these used 67 vCPU-minutes."]}}